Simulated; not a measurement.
{"formula": "Ir3Ge7", "space_group": "Im-3m", "property": "dilute substitutional solute", "of": {"solute": "Sb"}, "method": {"name": "r²SCAN supercell, relaxed in a fixed cell and corrected for its strain", "program": "dft", "known_error": "In pure non-magnetic metals, plain r²SCAN missed 22 measured heats of solution by 0.13 eV on average and up to 0.5, 32 changes of volume by 0.6 Å³ and up to 3.8, with transition metals' the worst, and 18 bindings with a vacancy by 0.07 eV and up to 0.2, and all three heats at saturation were 0.3 to 0.7 eV too high; no compound was checked."}, "notes": ["One atom of Sb took the place of one of Ge or Ir in a supercell of 80 atoms that repeats every 12.3 Å, and the atoms were relaxed in the fixed cell. Each of three unlike sites was calculated.", "An element's sites are numbered in the order in which the structure lists them.", "The values leave out spin–orbit coupling."], "values": {"replaces": "Ge", "site": ["Ge", "16f", 0.1673, 0.1673, 0.1673], "heat_of_solution_from_its_element_eV": 0.78, "chemical_potential_of_the_replaced_atom_for_that_heat_from_its_element_eV": 0.0, "heat_of_solution_at_saturation_eV": 1.05, "change_of_volume_Å3_per_solute_atom": 9.3}, "structure": {"cell": {"a": 8.704}, "sites": [["Ir", "12e", 0.3398, 0, 0], ["Ge", "12d", 0.25, 0, 0.5], ["Ge", "16f", 0.1673, 0.1673, 0.1673]], "relaxed_in": "r²SCAN", "starting_structure": "a calculated one from the Materials Project"}, "ground_state": {"method": "r²SCAN", "program": "dft", "energy_above_hull_meV_per_atom": 10, "magnetic_order": "none"}, "notes_on_the_results": {"notes": ["Its heat of solution on Ge2 is 0.78 eV, counted from rhombohedral Sb (space group R-3m). That is for the growth of the host that favours the solute most, with a chemical potential, counted from the element at 0 K, of 0.00 eV for Ge, in equilibrium with elemental Ge. The heat would be 0.83 eV on Ge1 and 4.36 eV on Ir, in the growth that favours each. At saturation the heat on Ge2 is 1.05 eV, with chemical potentials, counted from the elements at 0 K, of −0.27 eV for Sb and 0.00 eV for Ge, in equilibrium with elemental Ge, solid Ir₄Ge₅ from the Materials Project and solid IrSb₃ from the Materials Project. The higher the heat at saturation, the less dissolves.", "With the Sb on Ge2, relaxing moves the nearest atoms: 4 Ge by 0.05 to 0.21 Å outwards; 3 Ir by 0.04 Å outwards. The Sb ends 0.09 Å off the site, and as nearest neighbours has 4 Ge at 2.61 to 3.02 Å and 3 Ir at 2.62 Å. By the cell's stress and the host's bulk modulus, each atom of Sb would swell the crystal by 9.3 Å³, or 56% of a mean atom's volume. For the fixed cell's strain, 0.02 eV has been taken off its energy there. This state has no moments, and no run started with one on the solute.", "On Ge1 the Sb would change the volume by +9.3 Å³, and has 4 Ir at 2.65 Å and 4 Ge at 3.12 Å. On Ir it would change the volume by +27.0 Å³, and has 8 Ge at 2.72 to 2.84 Å and 1 Ir at 3.32 Å.", "No site between the atoms was calculated. Each cell was relaxed again after the Sb had been pushed 0.3 Å off its place, so that no symmetry could hold it. That gained no more than 0.02 eV. A lower form may still have been missed. Zero-point motion and the entropy of vibrations are left out.", "The remaining notes are on the crystal's structure and ground state.", "Spin–orbit coupling takes the ground state's density of states at the Fermi level from 0.07 to 0.13 per eV per atom."]}, "run_times": {"this_property": ["Choice of a supercell: 2 s on 16 vCPUs (AMD EPYC).", "r²SCAN single point (20 atoms, 500 k-points): 18 s on 4 vCPUs (AMD EPYC 9R45).", "r²SCAN single point, 8 runs: from 11 s (20 atoms, 500 k-points) to 3.4 min (80 atoms, 5×5×5 k-mesh) on 16 vCPUs (AMD EPYC), summing to 13 min.", "r²SCAN relaxation in a fixed cell, 9 runs (80 atoms, 16 k-points): from 33 s (4 steps) to 4.2 min (6 steps) on 16 vCPUs, summing to 14 min.", "Together these used 7.0 vCPU-hours.", "Its runs, timed or not, include those on the perfect crystal, but not any shared ones behind its elements' energies and its competing phases."]}}